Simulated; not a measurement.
{"formula": "KInBr3", "space_group": "P-3", "property": "point defect", "of": {"defect": "O on Br's site", "site": ["Br", "6g", 0.086, 0.3898, 0.1243]}, "method": {"name": "r²SCAN+rVV10 supercell at one k-point, searched from several starting structures in PBEsol, corrected for its size, and set against HSE06's band edges", "program": "VASP 6.6.1, with our DFT code for the band edges and the permittivity, and pydefect 0.10.1 for the correction", "known_error": "Twenty-four acceptors' levels were 0.26 eV from measured ones on average, and mostly too deep; formation energies were 0.5 eV off for Schottky and Frenkel pairs, nearly all in halides, and a like calculation of neutral oxygen vacancies was 0.8 eV off."}, "notes": ["Charges from +1 to −1 were calculated, in a supercell of 60 atoms whose images lie 13.7 Å apart. There, at one mean-value k-point, away from Γ, VASP relaxed eleven defect structures with PBEsol, and then, with r²SCAN+rVV10, the best at each charge that the defect held. A relaxation stops, often at its first step in the second functional, once it is predicted to gain under 4 meV more in the first or 8 meV in the second, and that gain is counted. One that runs out of steps may have up to 50 meV left. The size correction (after Kumagai and Oba) uses a static permittivity of 6.9 to 7.7 by axis. Of two sites it is on the one that is lowest at a charge of −1, by 0.68 eV in PBEsol. Its other charges were started only there, and on another site its levels may differ.", "The remaining notes are on the crystal's structure and ground state.", "The gap of a halide in r²SCAN+rVV10 is typically 25 to 35% too narrow, by our tests."], "caution": "Some of these results are doubtful; see the notes after them.", "values": {"stable_charges": null, "transition_levels": null, "formation_energy_with_fermi_level_at_valence_band_top_eV": null, "formation_energy_with_fermi_level_in_mid_gap_eV": null}, "structure": {"cell": {"a": 8.469, "c": 10.733}, "sites": [["K", "2c", 0, 0, 0.2379], ["K", "2d", "1/3", "2/3", 0.3714], ["In", "2d", "1/3", "2/3", 0.7428], ["In", "2d", "1/3", "2/3", 0.997], ["Br", "6g", 0.086, 0.3898, 0.1243], ["Br", "6g", 0.0956, 0.3811, 0.6193]], "relaxed_in": "r²SCAN+rVV10", "starting_structure": "a calculated one from the Materials Project"}, "ground_state": {"method": "r²SCAN+rVV10", "program": "our DFT code", "energy_above_hull_meV_per_atom": 0, "magnetic_order": "none"}, "notes_on_the_results": {"notes": ["The band edges are HSE06's, by our DFT code, 3.3 eV apart. Aligned by the mean electrostatic potential, HSE06's valence-band top lies 0.30 eV below r²SCAN+rVV10's, and its conduction-band bottom 0.23 eV above r²SCAN+rVV10's, whose gap is 2.79 eV with the supercell's settings. Unless it is said below, a deep level stays put while those edges move, so its depth changes by that edge's shift.", "The defect's levels aren't settled, since at a charge of 0 the whole cell rearranged. Started from the same rearrangement, the perfect supercell gains nothing that matters in PBEsol, so the rearrangement is the defect's own, and reaches too far for this cell.", "The study goes on without counting those runs of the defect, so none of the numbers below is settled. As the Fermi level rises through the gap, the defect's charge goes from +1 to −1. (+1/−1) lies 1.80 eV above the valence-band top and 1.53 eV below the conduction-band bottom. It takes more than one electron at once (negative U), and there the charge 0 lies 0.33 eV higher with its electron self-trapped (and its self-interaction taken out). A missing state could only deepen the acceptor level.", "At a charge of −1, it has 2 In at 2.00 to 2.10 Å, where Br had 1 In at 2.62 Å, and lies 0.7 Å off the site, and one K atom has moved 1.3 Å towards the defect's site. At a charge of +1, it has 2 In at 1.98 Å, where Br had 1 In at 2.62 Å (of which 1 In is now 5.06 Å away), and lies 2.3 Å off the site, and one K atom has moved 1.7 Å towards the defect's site.", "Formation energy, not settled: 1.73 eV with the Fermi level in mid-gap (0.07 eV at the valence-band top and 0.34 eV at the conduction-band bottom), under the conditions of growth that favour the defect most, with chemical potentials, counted from the elements at 0 K, of −2.75 eV for O and −1.14 eV for Br, in equilibrium with solid K₃InBr₆ from Alexandria and solid In₂O₃ from the Materials Project.", "At a charge of +1, 0 and −1 at least one starting structure didn't settle, or rearranged the whole cell, and is left out.", "These further numbers aren't settled. Another state at a charge of 0 isn't counted, since the whole cell rearranged. If it is counted, then by r²SCAN+rVV10's own states, at +1, 0 and −1, without the trapped one, the uncounted state at a charge of 0 misses being stable by 0.52 eV. The distortion that traps the electron costs 1.39 eV, so that its light would peak at 0.74 eV.", "At a charge of +1 it has moved so far that it is really an interstitial beside a vacancy. Only the nearest neighbours are listed, so longer bonds may be left out."]}, "run_times": {"this_property": ["Our DFT code, r²SCAN single point (20 atoms, 18 k-points): 10 s on 4 vCPUs (AMD EPYC).", "Our DFT code, r²SCAN single point (20 atoms, 72 k-points): 9 s on 16 vCPUs (AMD EPYC).", "Our DFT code, r²SCAN single point with band energies, 2 runs (20 atoms, 18 k-points): 9 s (bands at 14 k-points) and 15 s (bands at 37 k-points) on 16 vCPUs (AMD EPYC).", "Our DFT code, r²SCAN single point with band energies (20 atoms, 18 k-points, bands at 7 k-points): 14 s on 4 vCPUs (AMD EPYC).", "Our DFT code, HSE06 single point (20 atoms, 18 k-points): 53 s on 32 vCPUs (AMD EPYC).", "Our DFT code, r²SCAN single point with band energies (20 atoms, 36 k-points, bands at 4 k-points): 13 s on 4 vCPUs (AMD EPYC).", "Our DFT code, r²SCAN DFPT Γ-point phonons, permittivity and Born charges with their ground state (20 atoms, 24 k-points, further k-points of its own for the field's response): 55 s on 16 vCPUs (AMD EPYC).", "pydefect, finite-size charge corrections, 20 runs: 2 to 3 s each on 4 vCPUs, summing to 47 s.", "Its runs, timed or not, include those on the perfect crystal, and any on an element, but not those behind its hull of competing phases."]}}